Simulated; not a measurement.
{"formula": "Sr2YCu2MnO7", "space_group": "Ima2", "property": "spontaneous polarisation and its reversal", "method": {"name": "r²SCAN+U (U = 1.7 eV on Mn), with a search for a non-polar structure from which the Berry phase could be followed, at 0 K", "program": "The DFT code, with our own scripts for that search", "known_error": "The error of these figures isn't known, since our tests against measurement counted no such run."}, "notes": ["References were sought only in the crystal's primitive cell. An antipolar order that needs a larger cell wasn't tried, and could lie far lower, even below the crystal.", "The remaining notes are on the crystal's structure and ground state.", "r²SCAN binds monovalent Cu in oxides too weakly against divalent Cu and the metal, by about 0.1 eV for each Cu atom in our test against measurement. So it makes Cu₂O unstable against CuO and Cu, though the real one is stable.", "r²SCAN+U can choose the wrong magnetic order, or give one to a crystal that really has none."], "caution": "Some of these results are doubtful; see the notes after them.", "values": {"spontaneous_polarisation_μC_per_cm2": null, "switching_barrier_upper_bound_meV_per_atom": null, "polar_well_depth_upper_bound_meV_per_atom": null, "ideal_switching_field_upper_bound_MV_per_cm": null}, "structure": {"cell": {"a": 23.21, "b": 5.384, "c": 5.386}, "sites": [["Sr", "8c", 0.149, 0.0064, 0], ["Y", "4a", 0, 0, 0.0029], ["Cu", "8c", 0.0707, 0.5006, 0.0025], ["Mn", "4b", 0.25, 0.5666, 0.0451], ["O", "4b", 0.25, 0.5924, 0.3992], ["O", "8c", 0.0625, 0.2481, 0.7546], ["O", "8c", 0.0624, 0.7487, 0.7513], ["O", "8c", 0.1722, 0.0058, 0.4973]], "relaxed_in": "r²SCAN+U (U = 1.7 eV on Mn)", "starting_structure": "a calculated one from the Materials Project"}, "ground_state": {"method": "r²SCAN+U", "program": "dft", "energy_above_hull_meV_per_atom": 63, "magnetic_order": "ferrimagnetic"}, "notes_on_the_results": {"notes": ["No polarisation or barrier is given. The reference is a non-polar structure halfway to the reversed crystal, but it came out with no gap, or one under 0.15 eV, which in a magnet may be a failing of the calculation. Each atom is taken straight to a nearby place of its kind in the reversed copy, so routes on which a group turns far, and most on which layers slide, aren't tried.", "Relaxed with its symmetry held, the reference has space group P4/mmm, and came out 73.3 meV per atom above the crystal.", "With its own axes and origin, it has a = 3.748 Å and c = 11.815 Å, with Sr at 2g (0, 0, 0.2991), Y at 1a (0, 0, 0), Cu at 2h (0.5, 0.5, 0.1437), Mn at 1d (0.5, 0.5, 0.5), O at 1b (0, 0, 0.5), O at 2h (0.5, 0.5, 0.3414) and O at 4i (0, 0.5, 0.123).", "This reference did relax, but we give no depth for the polar well where a calculation on its route failed or is in doubt.", "With a U this crystal's electrons have several states, which weren't searched again in the reference. That could therefore lie lower, so its energy, the well's depth and the field aren't given as values. Where a reference slides back into the crystal, it is relaxed again from a symmetric filling of the orbitals, which can leave it tens of meV per atom too high.", "The remaining notes are on the crystal's structure and ground state.", "The crystal has moments on Cu, which has no U, and in our tests on such compounds the gap in r²SCAN+U was typically a third of HSE06's."]}, "run_times": {"this_property": ["r²SCAN+U relaxation, 2 runs (26 atoms, spin-polarised): 1.9 min (64 k-points, 9 steps) and 2.8 min (147 k-points, 6 steps) on 16 vCPUs (Intel Xeon).", "r²SCAN+U single point (26 atoms, 392 k-points, spin-polarised): 2.8 min on 16 vCPUs (Intel Xeon).", "Together these used 2.0 vCPU-hours."]}}